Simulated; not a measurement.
{"formula": "HgCd2PuO6", "space_group": "P1", "property": "Bader charges", "method": {"name": "r²SCAN+U (U = 1 eV on Pu), with Bader's analysis of the density", "program": "our DFT code", "known_error": "In our tests on over 100 crystals, our DFT code's and VASP's mean charges of an element differed by 0.01 e in the median, and by about 0.3 e at most, in perchlorates, where our DFT code's match a calculation with all the electrons."}, "notes": ["Sites are numbered by element in the order of the structure's list, and are given only where an element's atoms differ by 0.05 e or more.", "A Bader charge is not an oxidation state: in a salt it's usually smaller, and in an alloy it also counts how the atoms share the space.", "Our own script averages the atoms' charges, and gives any maximum of the density on a bond between two like atoms of a non-metal or metalloid to those atoms.", "The values leave out spin–orbit coupling.", "The remaining notes are on the crystal's structure and ground state.", "r²SCAN+U can choose the wrong magnetic order, or give one to a crystal that really has none."], "caution": "The crystal's structure or ground state is in some doubt; see the notes after the results.", "structure": {"cell": {"a": 5.553, "b": 5.863, "c": 5.958, "alpha": 94.59, "beta": 114.5, "gamma": 116.81}, "sites": [["Hg", "1a", 0, 0, 0], ["Cd", "1a", 0.3783, 0.1699, 0.6239], ["Cd", "1a", 0.4502, 0.7268, 0.152], ["Pu", "1a", 0.0027, 0.4982, 0.5164], ["O", "1a", 0.1827, 0.8852, 0.813], ["O", "1a", 0.1786, 0.7373, 0.3294], ["O", "1a", 0.4206, 0.5603, 0.762], ["O", "1a", 0.5906, 0.4434, 0.3033], ["O", "1a", 0.8582, 0.2956, 0.7337], ["O", "1a", 0.9028, 0.1039, 0.278]], "relaxed_in": "r²SCAN+U (U = 1 eV on Pu)", "starting_structure": "a calculated one from the Alexandria database"}, "values": {"mean_charges_e": {"Hg": 1.06, "Cd": 1.34, "Pu": 2.67, "O": -1.07}, "charges_of_unlike_sites_e": {"O1": -1.11, "O2": -1.08, "O3": -1.04, "O4": -1.03, "O5": -1.04, "O6": -1.12}, "mean_basin_volumes_Å3": {"Hg": 19.9, "Cd": 15.6, "Pu": 14.1, "O": 13.9}}, "ground_state": {"method": "r²SCAN+U", "program": "our DFT code", "energy_above_hull_meV_per_atom": 105, "magnetic_order": "ferromagnetic"}, "notes_on_the_results": {"notes": ["The remaining notes are on the crystal's structure and ground state.", "The ground state's moments on plutonium are the spins alone, without the orbital moments that spin–orbit coupling brings. The real moments on plutonium, and their order, may be quite different, or they may vanish."]}, "run_times": {"this_property": ["Our DFT code, r²SCAN+U single point with Bader charges (10 atoms, 336 k-points, spin-polarised): 47 s on 16 vCPUs (AMD EPYC)."]}}